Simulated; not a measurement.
{"formula": "ZnBeTe2", "space_group": "Pmn2_1", "property": "surface energy and band edges", "of": {"face": "(1 0 0)", "termination": "ZnBeTe2, with ZnBeTe2 at 2.06 Å beneath it as cut"}, "method": {"name": "r²SCAN+rVV10 on a slab, with HSE06 for the band edges that are marked so", "program": "dft", "known_error": "In our tests on ten faces, ionisation energies were on average 0.4 eV off in HSE06 and 0.8 in r²SCAN, and up to 1.1 and 1.7 too low (MgO), and seven faces' affinities 0.3 and 0.4 eV off on average, and up to 0.9 and 1.2; the surface energy is untested."}, "notes": ["The cut breaks 4.1 Be–Te (2.49 Å) and 4.1 Zn–Te (2.60 Å) bonds per nm², for the two new faces together.", "The slab is bare and stoichiometric. A learned potential (PET-OMat) chose its cut and starting positions, from which r²SCAN+rVV10 relaxed it, with its middle held. A reconstruction may have been missed.", "The remaining notes are on the crystal's structure and ground state.", "The gap in r²SCAN+rVV10 is typically 20 to 30% too narrow, by our tests.", "With spin–orbit coupling a gap in r²SCAN+rVV10 is usually too narrow, so it needn't be nearer the real one than the gap without."], "structure": {"cell": {"a": 4.121, "b": 7.19, "c": 6.796}, "sites": [["Zn", "2a", 0, 0.0901, 0], ["Be", "2a", 0, 0.4222, 0.4972], ["Te", "2a", 0, 0.1013, 0.3837], ["Te", "2a", 0, 0.4316, 0.8623]], "relaxed_in": "r²SCAN+rVV10", "starting_structure": "a calculated one from the Alexandria database", "slab": {"atoms": 40, "thickness_A": 20.6, "surface_cell": {"a": 6.8, "b": 7.19, "gamma": 90.0}}}, "values": {"surface_energy_J_per_m2": 0.41, "ionisation_energy_eV": 5.14, "electron_affinity_eV": 3.04, "ionisation_energy_hse06_eV": 5.37, "electron_affinity_hse06_eV": 2.8, "gap_at_face_eV": 2.11, "tensile_surface_stress_averaged_over_directions_N_per_m": 0.3, "outer_atoms_move_out_from_slab_middle_A": {"Zn": -0.4, "Be": -0.59, "Te": {"least": -0.04, "greatest": 0.33}}}, "ground_state": {"method": "r²SCAN+rVV10", "program": "dft", "energy_above_hull_meV_per_atom": 24, "magnetic_order": "none"}, "notes_on_the_results": {"notes": ["The values leave out spin–orbit coupling, which takes the crystal's gap from 2.11 to 1.86 eV, and can move both band edges."]}, "run_times": {"this_property": ["The learned potential PET-OMat, first guess at the structure, which DFT may not use (8 atoms): 8 s on 4 vCPUs (AMD EPYC).", "The learned potential PET-OMat, screening and relaxations of candidate slabs, 3 runs (at most 128 atoms): from 31 s (1 face) to 2.7 min (13 faces) on 16 vCPUs (AMD EPYC), summing to 3.9 min.", "r²SCAN+rVV10 relaxation in a fixed cell, 6 runs (cell with vacuum): from 12 s (16 atoms, 12 k-points, 4 steps) to 32 s (40 atoms, 9 k-points, 4 steps) on 16 vCPUs, summing to 2.2 min.", "r²SCAN+rVV10 single point, 9 runs: from 9 s (8 atoms, 54 k-points) to 39 s (24 atoms, 9 k-points, cell with vacuum) on 4 vCPUs (AMD EPYC), summing to 3.2 min.", "r²SCAN+rVV10 single point, 4 runs (cell with vacuum): from 11 s (24 atoms, 15 k-points) to 22 s (40 atoms, 9 k-points) on 16 vCPUs (AMD EPYC), summing to 63 s.", "r²SCAN+rVV10 single point with band energies, 3 runs (cell with vacuum): from 26 s (24 atoms, 15 k-points, bands at 26 k-points) to 49 s (40 atoms, 9 k-points, bands at 16 k-points) on 16 vCPUs (AMD EPYC), summing to 2.0 min.", "r²SCAN+rVV10 single point with band energies, 2 runs (8 atoms, bands at 1 k-point): 8 s (45 k-points) and 9 s (54 k-points) on 4 vCPUs (AMD EPYC).", "HSE06 single point with band energies (8 atoms, 54 k-points, bands at 3 k-points): 20 s on 16 vCPUs (AMD EPYC).", "HSE06 single point, 3 runs (cell with vacuum): from 19 s (16 atoms, 6 k-points) to 39 s (24 atoms, 4 k-points) on 16 vCPUs (AMD EPYC), summing to 85 s.", "Together these used 3.1 vCPU-hours.", "These runs were for 3 cuts of its faces together."]}}